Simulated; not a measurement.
{"material": "amorphous SiO₂/largely crystalline HfO₂ with an oxide layer of 50% Be and 50% P", "family": "dipole layers between amorphous silica and largely crystalline hafnia", "design": {"dopant": "Be", "codopant": "P", "share": 50}, "added_cations_1e14_per_cm2": {"Be": 3.63, "P": 3.63}, "method": "Learned potentials made this structure. NEP89 quenched the two films, and PET-MAD relaxed them, and then, with every mass set to 25 u, melted the middle of the stack at 5000 K, held it at 3200 K for 4.5 ps, cooled it to 1400 K in 9 ps and then to 100 K, and relaxed it. r²SCAN at 500 eV (PAW, Γ point, dipole correction) then relaxed it for up to 12 steps, towards 0.12 eV/Å. Atoms tagged 0 stayed where the potentials put them, and those tagged 2 moved as one body. The undoped stacks' and crystalline oxides' values were calculated beforehand in the DFT code, with the same PAW files. A threshold shift is the vacuum step of a blank, which is the same stack with a layer of HfO₂, less this stack's. In trials with P alone, no chain of bonds joined the silica to the hafnia in 3 of 16 cells. The shift of such a cell is that of two separate faces with the oxide between them, and not of a bonded gate stack.", "check_against_measurements": "This method missed its check: for six elements, differences between mean shifts were 0.32 V off, where 0.25 was allowed and predicting no change gives 0.44. That supports a large change's direction, and not its size. The other quantities are unchecked. No measured shift was compared for Be. No measured shift was compared for P.", "limits": "There is no silicon channel, gate metal or fixed charge, and the layer was put at the interface by hand. The potentials have no explicit long-range electrostatics. PET-MAD's energies favour large dipoles more than r²SCAN's do, so it probably exaggerates differences between layers. The slab's free faces can set its gap. The melt's height is fixed by an assumed volume for each oxide, which the added thickness mostly repeats.", "note": "This is one small glass. Its step scatters from glass to glass by 0.6 to 1.2 V, depending on the layer, so only the mean of many is a prediction. A state's shares are as the DFT code divides it among the atoms, and another division would give other shares.", "zero_of_the_shifts": "The blank only adds HfO₂ to HfO₂, which should shift nothing, yet its vacuum step lies 0.26 ± 0.05 V from that of the stack with no layer, for an unknown cause. So the zero of these shifts is unsure by about that much, and those from the blank were mostly more negative than the measured ones. This layer's mean shift is negative from the blank and positive from the stack with no layer, so the calculation doesn't show which way it moves a threshold.", "threshold_shift_of_all_cells_V": {"mean": -0.254, "standard_error": 0.106, "cells": 126, "mean_from_the_stack_with_no_layer": 0.026}, "r2SCAN": {"vacuum_step_hafnia_less_silica_eV": -0.747, "slab_gap_eV": 4.081, "highest_filled_state_shares": {"Si": 0.0, "O": 0.95, "Hf": 0.05, "P": 0.0, "Be": 0.0}, "lowest_empty_state_shares": {"Si": 0.0, "O": 0.41, "Hf": 0.59, "P": 0.0, "Be": 0.0}, "threshold_shift_V": -1.048, "largest_force_left_eV_per_angstrom": 0.061, "dopants": {"Be": {"effective_coordination_number": 3.02, "oxygen_bond_angstrom": 1.542, "share_of_its_oxygens_on_Si": 0.09, "share_of_its_oxygens_on_Hf": 0.73}, "P": {"effective_coordination_number": 3.96, "oxygen_bond_angstrom": 1.537, "share_of_its_oxygens_on_Si": 0.12, "share_of_its_oxygens_on_Hf": 0.75}}, "Si_O_Si_bridges": 46, "oxygens_on_one_Si": 4, "O_O_bonds": 0}, "structure_from_the_learned_potentials": {"cell_angstrom": [10.5, 10.5, 29.0], "elements": "Si O O Si O O Si O O O O O O O O O O O Si Si O Si O O O O Si Si O O Si O O Si Si O Si O Si Si O O O O Si Si O O O O O O O Si Si O O O Si Si Si O O Si O O O Si O O O Si O O O O Hf O O O O Hf O O O O Hf O O O O O O Hf O Hf O O Hf O O O O Hf Hf Hf Hf Hf O Hf Hf Hf Hf O Hf Hf Hf O Hf O O O O Hf O Hf O O O O O O O O O O Hf O O Hf O Hf O O P O P Be O Be O O P O O Be O O O O O O P Be O O", "tags": "0010011010001101100100001001101110110010011110000110110111001001011101011112112111121122221212222122122211212111212211221112211122121222112221121111111111111111111111", "positions_angstrom": [[9.808, 4.388, 6.078], [6.827, 3.411, 7.872], [9.839, 6.533, 12.196], [0.954, 9.727, 6.526], [6.502, 7.398, 5.53], [4.799, 6.651, 10.007], [2.963, 4.471, 9.168], [2.878, 5.903, 8.434], [8.651, 7.34, 9.874], [0.759, 0.532, 5.54], [5.803, 4.938, 6.082], [9.678, 7.114, 7.534], [4.935, 5.445, 12.368], [4.284, 0.84, 11.569], [9.866, 4.404, 7.693], [3.065, 8.38, 9.261], [9.631, 1.35, 12.0], [4.779, 7.23, 7.367], [6.358, 0.833, 6.514], [8.692, 0.185, 11.295], [8.28, 4.0, 5.684], [10.03, 7.358, 5.971], [0.396, 3.266, 5.586], [7.738, 0.859, 7.413], [6.32, 4.381, 10.358], [0.888, 8.255, 5.845], [6.811, 3.658, 6.276], [10.044, 6.838, 10.553], [2.189, 9.876, 11.24], [4.859, 0.7, 7.23], [0.089, 4.104, 9.08], [2.944, 7.305, 11.699], [5.756, 2.768, 12.308], [3.263, 0.778, 7.664], [5.831, 3.375, 9.145], [3.06, 4.794, 10.764], [3.914, 7.117, 8.71], [10.159, 9.804, 7.548], [5.786, 1.438, 11.349], [6.037, 6.415, 6.725], [4.265, 3.652, 8.691], [0.109, 3.854, 12.466], [5.904, 1.9, 9.794], [1.625, 3.683, 8.831], [3.928, 6.078, 11.279], [0.844, 1.93, 6.391], [7.196, 6.24, 7.884], [6.655, 10.052, 5.533], [10.175, 5.834, 5.404], [1.695, 1.932, 11.362], [0.057, 5.479, 9.924], [2.39, 1.992, 6.954], [0.7, 7.941, 10.44], [2.811, 0.826, 10.858], [7.415, 8.677, 5.927], [9.083, 9.259, 11.919], [10.014, 2.986, 10.086], [3.08, 0.952, 9.266], [9.21, 0.554, 8.06], [8.287, 7.394, 8.302], [0.15, 2.501, 11.511], [6.299, 2.237, 5.669], [8.869, 8.301, 5.283], [2.236, 8.38, 10.673], [10.222, 1.77, 7.59], [7.288, 4.75, 12.922], [7.092, 0.516, 11.62], [6.037, 4.313, 11.963], [7.6, 8.695, 7.569], [8.97, 0.307, 9.663], [2.43, 9.941, 7.194], [10.341, 5.24, 13.248], [6.338, 2.898, 19.951], [4.775, 1.62, 17.934], [9.533, 2.76, 20.049], [6.272, 9.018, 23.706], [0.665, 7.021, 15.779], [3.049, 8.146, 19.95], [2.774, 9.021, 23.708], [8.342, 5.355, 18.726], [7.774, 8.703, 18.508], [7.946, 1.639, 19.519], [1.11, 6.14, 17.692], [4.518, 6.616, 21.703], [4.972, 7.18, 15.53], [1.004, 1.032, 17.772], [4.517, 2.618, 23.28], [9.77, 6.579, 23.665], [1.02, 9.34, 21.895], [2.77, 3.766, 23.717], [9.8, 7.65, 19.714], [6.268, 1.325, 23.651], [2.156, 2.932, 16.433], [2.771, 10.455, 22.174], [1.012, 1.37, 21.695], [6.272, 10.456, 22.178], [4.516, 1.365, 21.694], [10.132, 8.146, 14.256], [9.772, 10.46, 22.181], [9.772, 9.023, 23.712], [1.189, 8.875, 18.371], [4.521, 9.338, 21.889], [8.021, 1.369, 21.698], [4.522, 7.872, 23.284], [8.134, 1.435, 16.066], [6.638, 4.338, 18.463], [1.018, 2.618, 23.285], [0.706, 1.885, 19.696], [6.265, 3.766, 23.707], [1.275, 7.164, 19.53], [7.792, 6.995, 19.602], [9.635, 9.387, 18.397], [8.023, 7.872, 23.285], [6.212, 5.527, 20.167], [6.268, 5.206, 22.184], [2.769, 5.207, 22.19], [4.599, 6.69, 19.498], [8.652, 0.58, 17.848], [1.021, 7.874, 23.29], [9.768, 1.327, 23.655], [4.458, 4.179, 18.591], [2.478, 2.976, 19.616], [0.509, 3.399, 18.062], [9.77, 5.209, 22.191], [8.024, 6.618, 21.702], [3.019, 9.59, 18.472], [6.116, 0.641, 16.068], [6.544, 0.179, 20.045], [8.021, 4.092, 21.897], [8.024, 9.341, 21.892], [2.64, 5.608, 19.851], [2.771, 6.579, 23.661], [6.006, 6.228, 17.765], [2.766, 1.324, 23.645], [1.02, 4.093, 21.902], [6.274, 6.576, 23.655], [4.376, 2.28, 19.748], [8.683, 10.36, 15.124], [4.516, 4.089, 21.892], [8.018, 2.62, 23.284], [9.768, 3.769, 23.717], [2.459, 4.418, 18.013], [7.536, 2.749, 17.67], [1.016, 6.62, 21.707], [0.822, 2.352, 16.918], [3.699, 7.558, 17.707], [4.997, 0.372, 17.036], [6.067, 6.339, 16.246], [7.691, 3.029, 14.723], [9.431, 9.1, 15.273], [2.936, 0.431, 19.924], [6.91, 5.318, 15.412], [7.694, 4.495, 14.419], [9.86, 8.365, 16.603], [10.181, 2.201, 15.942], [6.407, 9.374, 19.144], [3.34, 5.482, 16.396], [3.595, 10.439, 16.578], [5.946, 8.051, 19.927], [0.972, 5.756, 14.229], [9.902, 0.151, 20.045], [9.135, 5.087, 14.382], [3.66, 6.973, 16.262], [9.64, 8.227, 12.847], [5.268, 9.706, 18.05], [2.495, 7.744, 15.59]]}, "structure_after_r2SCAN": {"cell_angstrom": [10.5, 10.5, 29.0], "elements": "Si O O Si O O Si O O O O O O O O O O O Si Si O Si O O O O Si Si O O Si O O Si Si O Si O Si Si O O O O Si Si O O O O O O O Si Si O O O Si Si Si O O Si O O O Si O O O Si O O O O Hf O O O O Hf O O O O Hf O O O O O O Hf O Hf O O Hf O O O O Hf Hf Hf Hf Hf O Hf Hf Hf Hf O Hf Hf Hf O Hf O O O O Hf O Hf O O O O O O O O O O Hf O O Hf O Hf O O P O P Be O Be O O P O O Be O O O O O O P Be O O", "tags": "0010011010001101100100001001101110110010011110000110110111001001011101011112112111121122221212222122122211212111212211221112211122121222112221121111111111111111111111", "positions_angstrom": [[9.808, 4.388, 6.078], [6.827, 3.411, 7.872], [10.002, 6.613, 12.084], [0.954, 9.727, 6.526], [6.502, 7.398, 5.53], [4.787, 6.646, 10.006], [2.964, 4.47, 9.165], [2.878, 5.903, 8.434], [8.678, 7.339, 9.86], [0.759, 0.532, 5.54], [5.803, 4.938, 6.082], [9.678, 7.114, 7.534], [4.924, 5.469, 12.36], [4.305, 0.953, 11.588], [9.866, 4.404, 7.693], [3.114, 8.412, 9.244], [9.645, 1.415, 11.973], [4.779, 7.23, 7.367], [6.358, 0.833, 6.514], [8.706, 0.245, 11.287], [8.28, 4.0, 5.684], [10.03, 7.358, 5.971], [0.396, 3.266, 5.586], [7.738, 0.859, 7.413], [6.324, 4.444, 10.315], [0.888, 8.255, 5.845], [6.811, 3.658, 6.276], [10.127, 6.893, 10.453], [2.264, 9.905, 11.249], [4.859, 0.7, 7.23], [0.122, 4.133, 9.063], [2.908, 7.31, 11.665], [5.866, 2.86, 12.306], [3.263, 0.778, 7.664], [5.834, 3.399, 9.144], [3.05, 4.793, 10.759], [3.914, 7.117, 8.71], [10.159, 9.804, 7.548], [5.823, 1.51, 11.375], [6.037, 6.415, 6.725], [4.265, 3.652, 8.691], [0.183, 3.919, 12.418], [5.925, 1.94, 9.81], [1.641, 3.669, 8.801], [3.907, 6.085, 11.277], [0.844, 1.93, 6.391], [7.196, 6.24, 7.884], [6.655, 10.052, 5.533], [10.175, 5.834, 5.404], [1.706, 1.962, 11.317], [0.173, 5.546, 9.834], [2.39, 1.992, 6.954], [0.732, 8.048, 10.314], [2.846, 0.869, 10.863], [7.415, 8.677, 5.927], [9.102, 9.301, 11.836], [10.017, 3.055, 10.082], [3.109, 0.953, 9.264], [9.21, 0.554, 8.06], [8.287, 7.394, 8.302], [0.178, 2.552, 11.491], [6.299, 2.237, 5.669], [8.869, 8.301, 5.283], [2.27, 8.428, 10.643], [10.222, 1.77, 7.59], [7.359, 4.978, 12.782], [7.113, 0.563, 11.626], [6.081, 4.407, 11.927], [7.6, 8.695, 7.569], [8.971, 0.355, 9.653], [2.43, 9.941, 7.194], [10.534, 5.356, 13.135], [6.982, 3.321, 19.457], [5.401, 1.912, 17.46], [10.22, 3.167, 19.59], [6.948, 9.432, 23.242], [1.212, 7.276, 15.453], [3.719, 8.615, 19.476], [3.45, 9.435, 23.244], [8.919, 5.803, 18.106], [8.412, 9.097, 18.069], [8.595, 2.09, 19.076], [1.721, 6.49, 17.328], [5.195, 7.029, 21.239], [5.51, 7.547, 15.054], [1.723, 1.386, 17.289], [5.193, 3.031, 22.816], [10.446, 6.993, 23.2], [1.696, 9.754, 21.43], [3.446, 4.18, 23.253], [10.451, 8.008, 19.283], [6.944, 1.738, 23.186], [2.836, 3.287, 15.944], [3.447, 10.869, 21.71], [1.689, 1.784, 21.231], [6.948, 10.87, 21.714], [5.192, 1.779, 21.23], [10.642, 8.336, 13.919], [10.448, 10.873, 21.716], [10.448, 9.437, 23.248], [1.811, 9.27, 17.96], [5.198, 9.752, 21.424], [8.697, 1.782, 21.234], [5.198, 8.285, 22.82], [8.814, 1.727, 15.68], [7.225, 4.744, 17.92], [1.694, 3.031, 22.82], [1.383, 2.267, 19.235], [6.941, 4.18, 23.243], [1.954, 7.575, 19.11], [8.442, 7.377, 19.135], [10.274, 9.755, 18.006], [8.699, 8.286, 22.821], [6.856, 5.918, 19.676], [6.945, 5.62, 21.719], [3.445, 5.621, 21.726], [5.263, 7.201, 19.052], [9.33, 0.968, 17.465], [1.697, 8.288, 22.825], [10.445, 1.741, 23.191], [5.091, 4.451, 18.029], [3.134, 3.388, 19.204], [1.185, 3.74, 17.578], [10.447, 5.623, 21.727], [8.7, 7.032, 21.238], [3.603, 10.048, 17.976], [6.821, 0.912, 15.658], [7.193, 0.608, 19.574], [8.697, 4.506, 21.433], [8.701, 9.754, 21.428], [3.362, 6.034, 19.383], [3.447, 6.992, 23.197], [6.509, 6.706, 17.365], [3.442, 1.738, 23.181], [1.696, 4.507, 21.438], [6.95, 6.99, 23.191], [5.038, 2.648, 19.264], [9.39, 10.656, 14.758], [5.192, 4.503, 21.428], [8.695, 3.034, 22.82], [10.444, 4.182, 23.253], [3.112, 4.783, 17.583], [8.194, 3.13, 17.214], [1.693, 7.034, 21.243], [1.514, 2.706, 16.433], [4.208, 7.986, 17.207], [5.668, 0.662, 16.585], [6.481, 6.657, 15.864], [8.081, 3.175, 14.33], [10.078, 9.372, 14.926], [3.571, 0.857, 19.465], [7.098, 5.296, 15.322], [7.911, 4.649, 14.21], [10.503, 8.68, 16.256], [10.845, 2.55, 15.485], [7.062, 9.774, 18.723], [3.9, 5.871, 15.942], [4.294, 10.741, 16.052], [6.648, 8.481, 19.557], [1.235, 5.814, 14.057], [10.614, 0.541, 19.603], [9.277, 5.381, 14.21], [4.184, 7.367, 15.782], [9.864, 8.328, 12.664], [5.896, 10.017, 17.626], [3.001, 8.05, 15.054]]}, "run_times": ["melt and quench of 2 cells with the learned potential PET-MAD, 64 runs (166 atoms): 2,256 to 5,092 s each on 4 vCPUs (AMD EPYC, Intel Xeon).", "r²SCAN relaxation, 126 runs (166 atoms): 120 to 810 s each on 16 vCPUs (AMD EPYC, Intel Xeon).", "HSE06 single point, 4 runs (166 atoms): 592 to 668 s each on 16 vCPUs (AMD EPYC, Intel Xeon)."]}